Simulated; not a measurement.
{"formula": "SbB3O6", "space_group": "C2", "property": "elastic stiffness", "method": {"name": "r²SCAN, from the stresses under strains of about 1% with the atoms relaxed, at 0 K", "program": "dft", "known_error": "In our tests of r²SCAN on semiconductors and insulators without moments, the bulk modulus was typically 6% from the measured one (167 crystals), and the shear modulus 4%, mostly too high (57)."}, "notes": ["The constants are the independent ones, in Voigt's notation, with x along a and y in the plane of a and b.", "The first three moduli are a polycrystal's, as Hill's means of Reuss's and Voigt's bounds, and they give the sound speeds and the Debye temperature. The hydrostatic bulk modulus is a single crystal's, in the limit of zero pressure. The minimum conductivity is Cahill's estimate of what vibrations alone would carry in the same solid fully disordered, at high temperature, and isn't the crystal's.", "An elastically stable crystal can still have unstable vibrations.", "The values leave out spin–orbit coupling.", "The remaining notes are on the crystal's structure and ground state.", "The gap in r²SCAN is typically 20 to 30% too narrow, by our tests."], "caution": "Some of these results are doubtful; see the notes after them.", "structure": {"cell": {"a": 7.122, "b": 5.016, "c": 6.421, "beta": 105.62}, "sites": [["Sb", "2a", 0, 0, 0], ["B", "2b", 0, 0.7339, 0.5], ["B", "4c", 0.2454, 0.5781, 0.302], ["O", "4c", 0.0932, 0.9133, 0.6876], ["O", "4c", 0.1481, 0.5671, 0.4536], ["O", "4c", 0.1984, 0.7259, 0.1166]], "relaxed_in": "r²SCAN", "starting_structure": "a calculated one, made by putting other elements into a structure from the Materials Project or the Crystallography Open Database and relaxing it with the learned potential PET-OMat"}, "values": {"bulk_modulus_GPa": 59.1, "shear_modulus_GPa": 40.1, "young_modulus_GPa": 98.2, "poisson_ratio": 0.22, "elastically_stable": true, "elastic_constants_GPa": {"C11": 222, "C12": 68.7, "C13": 57.9, "C22": 56.2, "C23": 12.0, "C33": 143, "C44": 21.5, "C55": 84.5, "C66": 79.4, "C15": -53.5, "C25": 13.4, "C35": -47.8, "C46": -4.1}, "density_g_per_cm3": 3.76, "hydrostatic_bulk_modulus_GPa": 40.7, "bulk_modulus_bounds_GPa": [40.7, 77.5], "shear_modulus_bounds_GPa": [24.4, 55.9], "universal_anisotropy_index": 7.4, "bulk_over_shear_modulus": 1.47, "young_moduli_along_x_y_z_GPa": [77.9, 21.8, 108], "linear_compressibilities_along_x_y_z_per_TPa": [-5.47, 24.2, 5.87], "longitudinal_sound_speed_km_per_s": 5.47, "transverse_sound_speed_km_per_s": 3.27, "mean_sound_speed_km_per_s": 3.62, "debye_temperature_K": 483, "minimum_lattice_thermal_conductivity_W_per_m_K": 1.3}, "ground_state": {"method": "r²SCAN", "program": "dft", "energy_above_hull_meV_per_atom": 0, "magnetic_order": "none"}, "notes_on_the_results": {"notes": ["The crystal is so anisotropic that its polycrystal's moduli are only a rough guide."]}, "run_times": {"this_property": ["r²SCAN relaxation in a fixed cell for the elastic constants, 4 runs (10 atoms, 180 k-points): from 11 s (2 steps) to 74 s (5 steps) on 4 vCPUs, summing to 2.8 min.", "r²SCAN relaxation in a fixed cell for the elastic constants, 4 runs (10 atoms, 180 k-points, 6 steps): 11 to 14 s each on 16 vCPUs, summing to 50 s.", "r²SCAN relaxation in a fixed cell for the elastic constants (10 atoms, 180 k-points, 7 steps): 4 s on one H100 GPU.", "Together these used 24 vCPU-minutes and 4 s of an H100."]}}